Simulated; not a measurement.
{"formula": "KNbO3", "space_group": "Pm-3m", "property": "the elastic constants, and the bulk, shear and Young's moduli", "method": {"name": "small strains, starting from the crystal as relaxed in vdW-DF3-opt2", "program": "VASP 6.6.1", "run_in": "vdW-DF3-opt2", "as_run": ["VASP strained the relaxed crystal, in vdW-DF3-opt2."], "in_general": "The cell is strained slightly along each independent direction, its atoms are relaxed, and the elastic constants are read from the stresses, in the ground state's own method and magnetic order. The moduli are Hill's means for a dense polycrystal at 0 K. They say how a perfect crystal gives at first, and nothing of when it yields or breaks. Our DFT code, VASP or ABINIT gives the forces and stresses, and our own scripts fit the constants to them. Outside our DFT code they also relax the atoms, and they correct VASP's stress for its cutoff."}, "notes": ["VASP strained the relaxed crystal, in vdW-DF3-opt2."], "values": {"bulk_modulus_in_GPa": 186, "shear_modulus_in_GPa": 119, "Young's_modulus_in_GPa": 295}, "structure": {"cell": {"a": 4.001}, "sites": [["K", "1a", 0, 0, 0], ["Nb", "1b", 0.5, 0.5, 0.5], ["O", "3c", 0, 0.5, 0.5]], "relaxed_in": "vdW-DF3-opt2", "starting_structure": "a calculated one from the Materials Project"}, "notes_on_the_results": {"notes": ["Elastic constants in GPa (atoms relaxed under strains of about 1%): C₁₁ = 409, C₁₂ = 75.0, C₄₄ = 94.8.", "A polycrystal, by Hill's mean: bulk modulus 186 GPa, shear modulus 119 GPa, Young's modulus 295 GPa, Poisson's ratio 0.24."]}, "run_times": {"this_calculation": ["The learned potential PET-OMat, finite-difference Hessian to precondition DFT's relaxation, 2 runs (5 atoms): 1 s each on 4 vCPUs (AMD EPYC).", "VASP, vdW-DF3-opt2 relaxation in a fixed cell for the elastic constants, 2 runs (5 atoms, 7×7×7 k-mesh, 1 step): 37 to 48 s each on 16 vCPUs.", "Together these used 23 vCPU-minutes."]}}